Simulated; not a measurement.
{"material": "amorphous SiO₂/largely crystalline HfO₂ with an oxide layer of 50% Dy and 50% P", "family": "dipole layers between amorphous silica and largely crystalline hafnia", "design": {"dopant": "Dy", "codopant": "P", "share": 50}, "added_cations_1e14_per_cm2": {"Dy": 3.63, "P": 3.63}, "method": "Learned potentials made this structure. NEP89 quenched the two films, and PET-MAD relaxed them, and then, with every mass set to 25 u, melted the middle of the stack at 5000 K, held it at 3200 K for 4.5 ps, cooled it to 1400 K in 9 ps and then to 100 K, and relaxed it. r²SCAN in our DFT code at 500 eV (PAW, Γ point, dipole correction) then relaxed it for up to 12 steps, towards 0.12 eV/Å. Atoms tagged 0 stayed where the potentials put them, and those tagged 2 moved as one body. The undoped stacks' and crystalline oxides' values were calculated beforehand in our DFT code, with the same PAW files. A threshold shift is the vacuum step of a blank, which is the same stack with a layer of HfO₂, less this stack's. The learned potential is poor for open 4f shells, so it melted Y in place of Dy, and only the DFT relaxation tells the two apart. There Dy is trivalent, with its 4f electrons held in the core, so their levels are left out of the gap. In trials with P alone, no chain of bonds joined the silica to the hafnia in 3 of 16 cells. The shift of such a cell is that of two separate faces with the oxide between them, and not of a bonded gate stack.", "check_against_measurements": "This method missed its check: for six elements, differences between mean shifts were 0.32 V off, where 0.25 was allowed and predicting no change gives 0.44. That supports a large change's direction, and not its size. The other quantities are unchecked. Measured with Dy alone, in other stacks: about −0.25 V from a 1 nm cap, of which an unknown share reached the interface (Van Elshocht et al., Journal of Vacuum Science and Technology B 27, 209, 2009). No measured shift was compared for P.", "limits": "There is no silicon channel, gate metal or fixed charge, and the layer was put at the interface by hand. The potentials have no explicit long-range electrostatics. PET-MAD's energies favour large dipoles more than r²SCAN's do, so it probably exaggerates differences between layers. The slab's free faces can set its gap. The melt's height is fixed by an assumed volume for each oxide, which the added thickness mostly repeats.", "note": "This is one small glass. Its step scatters from glass to glass by 0.6 to 1.2 V, depending on the layer, so only the mean of many is a prediction. A state's shares are as our DFT code divides it among the atoms, and another division would give other shares.", "caution": "Some of these results are doubtful; see the notes after them.", "zero_of_the_shifts": "The blank only adds HfO₂ to HfO₂, which should shift nothing, yet its vacuum step lies 0.26 ± 0.05 V from that of the stack with no layer, for an unknown cause. So the zero of these shifts is unsure by about that much, and those from the blank were mostly more negative than the measured ones. This layer's mean shift is negative from the blank and positive from the stack with no layer, so the calculation doesn't show which way it moves a threshold.", "threshold_shift_of_all_cells_V": {"mean": -0.204, "standard_error": 0.08, "cells": 128, "mean_from_the_stack_with_no_layer": 0.061}, "r2SCAN": {"vacuum_step_hafnia_less_silica_eV": -0.938, "slab_gap_eV": 3.96, "highest_filled_state_shares": {"O": 0.95, "Si": 0.02, "Hf": 0.0, "P": 0.02, "Dy": 0.01}, "lowest_empty_state_shares": {"O": 0.4, "Si": 0.0, "Hf": 0.6, "P": 0.0, "Dy": 0.0}, "threshold_shift_V": -0.689, "largest_force_left_eV_per_angstrom": 0.086, "dopants": {"Dy": {"effective_coordination_number": 5.15, "oxygen_bond_angstrom": 2.269, "share_of_its_oxygens_on_Si": 0.33, "share_of_its_oxygens_on_Hf": 0.24}, "P": {"effective_coordination_number": 3.92, "oxygen_bond_angstrom": 1.541, "share_of_its_oxygens_on_Si": 0.0, "share_of_its_oxygens_on_Hf": 0.44}}, "Si_O_Si_bridges": 45, "oxygens_on_one_Si": 5, "O_O_bonds": 0}, "structure_from_the_learned_potentials": {"cell_angstrom": [10.5, 10.5, 30.0], "elements": "O O O Si O Si Si Si O O O O O O Si O Si Si O O O O O O Si O Si O O Si Si Si O Si O O O Si Si O O O O O O O O Si O O O Si O Si O O O O O O Si O Si O Si O Si O Si O Si O O O O O O O Hf O O O O O O Hf Hf Hf O Hf O Hf O O Hf O O O O O O O O O O Hf O O Hf O O O O Hf O Hf Hf O O O O Hf O Hf O O Hf O O O Hf Hf O O Hf Hf Hf Hf O Hf Hf O O Hf O O O P O P Dy P Dy O O O O O Dy Dy P O O O O O O O", "tags": "101000111111111001111000110001010101111100111011101011100000001001110000112112112122122211111222121211211222112211112222212112211111212222212221111111111111111111111111", "positions_angstrom": [[3.383, 8.996, 11.182], [4.009, 0.845, 5.883], [1.309, 2.282, 12.133], [4.506, 9.771, 5.998], [3.148, 3.468, 6.35], [2.521, 4.906, 6.946], [3.629, 4.894, 9.901], [9.431, 2.955, 9.3], [5.176, 10.003, 12.814], [7.309, 0.899, 14.172], [0.256, 4.78, 12.008], [8.334, 9.158, 12.926], [9.34, 6.875, 12.246], [6.726, 5.277, 10.779], [6.586, 4.497, 12.162], [4.399, 2.02, 8.243], [7.486, 9.611, 6.189], [4.812, 2.1, 9.764], [6.517, 2.895, 12.103], [4.157, 1.076, 10.833], [7.7, 0.614, 11.528], [7.993, 0.663, 6.048], [10.472, 0.589, 6.432], [8.596, 8.468, 5.775], [4.637, 10.044, 11.301], [6.843, 7.649, 11.356], [9.773, 7.464, 6.331], [3.448, 8.718, 5.286], [9.188, 4.302, 8.46], [0.853, 0.873, 12.862], [3.411, 1.947, 6.945], [8.409, 8.071, 11.694], [0.634, 7.739, 5.441], [1.065, 3.611, 11.229], [2.069, 1.305, 7.603], [1.13, 10.033, 11.965], [1.499, 7.348, 12.316], [8.26, 0.291, 13.016], [0.309, 6.273, 12.728], [8.565, 2.971, 10.652], [2.666, 6.396, 6.238], [0.243, 10.16, 8.828], [9.068, 8.605, 10.281], [4.624, 3.648, 10.186], [2.329, 4.474, 10.716], [9.349, 5.873, 6.258], [5.641, 9.693, 10.014], [1.823, 8.648, 11.411], [1.173, 8.141, 10.004], [8.902, 1.745, 8.326], [6.409, 1.868, 9.663], [9.834, 4.478, 6.971], [4.376, 6.156, 10.643], [7.311, 2.026, 10.953], [0.441, 2.992, 9.841], [1.863, 9.152, 7.127], [10.144, 7.732, 7.907], [6.03, 9.548, 5.416], [9.42, 3.087, 6.166], [0.948, 4.583, 7.12], [9.185, 1.55, 6.726], [3.348, 5.159, 8.304], [5.902, 6.712, 10.4], [7.209, 9.273, 7.752], [2.166, 7.961, 6.012], [9.717, 0.988, 13.125], [10.344, 8.64, 9.255], [0.556, 6.11, 14.275], [1.078, 0.036, 7.488], [4.611, 9.432, 7.595], [5.838, 8.989, 8.55], [5.655, 7.423, 8.938], [8.539, 2.48, 19.121], [3.099, 4.092, 20.545], [1.681, 4.305, 24.661], [5.799, 4.318, 21.005], [9.606, 8.248, 17.302], [4.12, 0.796, 24.711], [9.774, 0.835, 19.406], [3.414, 6.086, 19.107], [1.716, 2.558, 22.704], [8.284, 4.241, 20.858], [1.68, 0.805, 24.658], [6.933, 7.799, 24.662], [0.616, 0.793, 21.095], [5.558, 4.299, 23.188], [0.309, 4.302, 23.186], [8.226, 6.048, 24.286], [0.58, 4.344, 20.977], [7.099, 2.48, 20.597], [5.878, 6.13, 19.081], [1.942, 6.038, 20.524], [8.687, 5.967, 19.115], [4.123, 4.298, 24.712], [5.557, 0.797, 23.189], [9.37, 0.801, 24.714], [0.665, 6.147, 18.924], [1.718, 9.55, 22.704], [5.628, 2.511, 19.115], [9.373, 4.3, 24.711], [2.844, 0.36, 17.194], [0.589, 7.696, 21.024], [9.689, 2.553, 22.896], [3.029, 0.827, 20.017], [8.264, 9.712, 18.72], [8.224, 9.548, 24.287], [9.694, 9.553, 22.898], [4.441, 2.548, 22.898], [6.97, 9.658, 20.562], [9.886, 3.891, 17.303], [6.968, 6.05, 22.702], [9.692, 6.05, 22.892], [5.472, 9.718, 19.016], [4.645, 4.429, 19.282], [5.79, 7.872, 21.022], [9.727, 4.195, 19.38], [8.223, 2.55, 24.288], [4.442, 9.547, 22.896], [6.969, 9.544, 22.705], [6.932, 4.302, 24.658], [1.682, 7.799, 24.655], [4.644, 0.974, 18.178], [1.718, 6.047, 22.699], [9.814, 7.7, 19.379], [8.277, 7.916, 20.676], [4.443, 6.048, 22.895], [0.306, 0.803, 23.188], [5.869, 0.803, 21.128], [9.629, 0.341, 17.107], [3.115, 7.895, 20.839], [1.944, 9.582, 20.513], [1.934, 2.436, 20.603], [9.374, 7.798, 24.708], [8.36, 0.675, 20.825], [0.309, 7.799, 23.183], [5.561, 7.797, 23.188], [2.973, 6.047, 24.284], [2.972, 2.549, 24.287], [4.122, 7.797, 24.712], [7.263, 6.042, 20.584], [2.974, 9.546, 24.286], [6.966, 2.548, 22.706], [6.929, 0.798, 24.658], [4.544, 7.767, 19.402], [8.96, 3.314, 15.124], [3.662, 3.357, 17.765], [2.931, 8.829, 18.549], [8.75, 9.536, 17.213], [7.335, 4.133, 16.749], [2.892, 9.314, 17.022], [0.231, 1.918, 15.759], [8.788, 4.371, 16.277], [5.784, 9.975, 14.99], [6.514, 4.912, 13.641], [9.107, 5.811, 16.008], [1.739, 8.626, 16.348], [2.696, 5.378, 16.502], [4.366, 3.763, 15.42], [0.771, 6.542, 16.275], [6.414, 3.021, 15.118], [3.158, 3.933, 16.344], [0.377, 9.555, 19.279], [1.398, 0.832, 14.35], [5.526, 1.17, 16.423], [1.96, 3.083, 15.954], [4.269, 8.971, 16.412], [7.635, 9.425, 16.223], [0.604, 2.435, 19.121]]}, "structure_after_r2SCAN": {"cell_angstrom": [10.5, 10.5, 30.0], "elements": "O O O Si O Si Si Si O O O O O O Si O Si Si O O O O O O Si O Si O O Si Si Si O Si O O O Si Si O O O O O O O O Si O O O Si O Si O O O O O O Si O Si O Si O Si O Si O Si O O O O O O O Hf O O O O O O Hf Hf Hf O Hf O Hf O O Hf O O O O O O O O O O Hf O O Hf O O O O Hf O Hf Hf O O O O Hf O Hf O O Hf O O O Hf Hf O O Hf Hf Hf Hf O Hf Hf O O Hf O O O P O P Dy P Dy O O O O O Dy Dy P O O O O O O O", "tags": "101000111111111001111000110001010101111100111011101011100000001001110000112112112122122211111222121211211222112211112222212112211111212222212221111111111111111111111111", "positions_angstrom": [[3.418, 8.942, 11.147], [4.009, 0.845, 5.883], [1.296, 2.208, 12.017], [4.506, 9.771, 5.998], [3.148, 3.468, 6.35], [2.521, 4.906, 6.946], [3.667, 4.868, 9.89], [9.456, 2.948, 9.272], [5.246, 9.989, 12.706], [7.388, 0.829, 14.041], [0.188, 4.714, 11.721], [8.385, 9.098, 12.861], [9.337, 6.777, 12.23], [6.757, 5.236, 10.684], [6.603, 4.472, 12.08], [4.399, 2.02, 8.243], [7.486, 9.611, 6.189], [4.838, 2.086, 9.755], [6.6, 2.852, 12.101], [4.134, 1.06, 10.792], [7.901, 0.596, 11.431], [7.993, 0.663, 6.048], [10.472, 0.589, 6.432], [8.596, 8.468, 5.775], [4.636, 10.033, 11.238], [6.88, 7.607, 11.313], [9.773, 7.464, 6.331], [3.448, 8.718, 5.286], [9.188, 4.302, 8.46], [0.96, 0.757, 12.721], [3.411, 1.947, 6.945], [8.451, 7.99, 11.659], [0.634, 7.739, 5.441], [1.087, 3.527, 11.101], [2.069, 1.305, 7.603], [1.112, 9.949, 11.771], [1.469, 7.27, 12.185], [8.37, 0.223, 12.935], [0.325, 6.13, 12.564], [8.608, 2.988, 10.631], [2.666, 6.396, 6.238], [0.243, 10.16, 8.828], [9.148, 8.537, 10.28], [4.691, 3.64, 10.168], [2.389, 4.377, 10.69], [9.349, 5.873, 6.258], [5.667, 9.711, 9.987], [1.858, 8.563, 11.304], [1.272, 8.089, 9.863], [8.902, 1.745, 8.326], [6.432, 1.833, 9.677], [9.834, 4.478, 6.971], [4.401, 6.13, 10.641], [7.388, 1.997, 10.927], [0.497, 2.902, 9.705], [1.863, 9.152, 7.127], [10.144, 7.732, 7.907], [6.03, 9.548, 5.416], [9.42, 3.087, 6.166], [0.948, 4.583, 7.12], [9.185, 1.55, 6.726], [3.348, 5.159, 8.304], [5.926, 6.677, 10.372], [7.209, 9.273, 7.752], [2.166, 7.961, 6.012], [9.84, 0.877, 13.161], [10.393, 8.624, 9.236], [0.715, 5.758, 14.038], [1.078, 0.036, 7.488], [4.611, 9.432, 7.595], [5.838, 8.989, 8.55], [5.655, 7.423, 8.938], [8.679, 2.321, 18.656], [3.254, 3.937, 20.13], [1.844, 4.142, 24.206], [5.951, 4.169, 20.557], [9.799, 8.08, 16.888], [4.283, 0.633, 24.255], [9.923, 0.685, 18.968], [3.553, 5.921, 18.678], [1.88, 2.395, 22.249], [8.434, 4.085, 20.4], [1.843, 0.642, 24.202], [7.096, 7.636, 24.206], [0.774, 0.658, 20.637], [5.721, 4.136, 22.732], [0.473, 4.138, 22.73], [8.389, 5.885, 23.83], [0.73, 4.172, 20.522], [7.249, 2.324, 20.138], [6.017, 5.956, 18.622], [2.103, 5.879, 20.081], [8.825, 5.834, 18.682], [4.286, 4.135, 24.256], [5.721, 0.634, 22.733], [9.534, 0.638, 24.258], [0.801, 5.99, 18.499], [1.882, 9.386, 22.248], [5.77, 2.364, 18.695], [9.537, 4.137, 24.256], [2.993, 0.119, 16.768], [0.756, 7.546, 20.578], [9.852, 2.39, 22.44], [3.168, 0.688, 19.552], [8.426, 9.488, 18.313], [8.387, 9.385, 23.831], [9.857, 9.39, 22.442], [4.604, 2.385, 22.442], [7.115, 9.49, 20.124], [9.966, 3.848, 16.839], [7.131, 5.887, 22.247], [9.855, 5.887, 22.437], [5.605, 9.541, 18.611], [4.783, 4.263, 18.846], [5.951, 7.685, 20.565], [9.858, 4.048, 18.929], [8.386, 2.387, 23.833], [4.606, 9.384, 22.44], [7.132, 9.381, 22.249], [7.096, 4.139, 24.203], [1.845, 7.636, 24.2], [4.711, 0.812, 17.863], [1.882, 5.884, 22.244], [9.945, 7.561, 18.982], [8.433, 7.758, 20.282], [4.606, 5.884, 22.44], [0.47, 0.64, 22.732], [6.014, 0.64, 20.671], [9.745, 0.171, 16.701], [3.286, 7.727, 20.422], [2.097, 9.407, 20.068], [2.059, 2.308, 20.136], [9.537, 7.635, 24.252], [8.504, 0.518, 20.368], [0.473, 7.636, 22.728], [5.724, 7.634, 22.733], [3.137, 5.884, 23.828], [3.136, 2.386, 23.831], [4.286, 7.634, 24.256], [7.394, 5.888, 20.127], [3.137, 9.383, 23.83], [7.129, 2.385, 22.25], [7.093, 0.635, 24.203], [4.694, 7.594, 18.95], [8.946, 3.262, 14.707], [3.728, 3.117, 17.415], [3.013, 8.643, 18.181], [8.916, 9.339, 16.812], [7.39, 4.005, 16.419], [3.022, 9.083, 16.639], [0.188, 1.829, 15.371], [8.799, 4.314, 15.864], [5.903, 9.772, 14.784], [6.463, 4.94, 13.532], [9.084, 5.758, 15.608], [1.899, 8.359, 15.958], [2.803, 5.163, 16.183], [4.363, 3.484, 15.05], [0.864, 6.306, 16.019], [6.445, 2.829, 14.833], [3.193, 3.704, 16.003], [0.515, 9.404, 18.861], [1.582, 0.683, 14.161], [5.62, 0.99, 16.123], [1.952, 2.912, 15.662], [4.419, 8.674, 16.121], [7.798, 9.205, 15.839], [0.729, 2.294, 18.646]]}, "notes_on_the_results": {"known_limit": "Where our DFT code holds a lanthanide's 4f shell in the core, it uses pslibrary's PAW files with an added f projector. That projector was set by agreement with VASP, so a repeat in VASP isn't wholly independent. "}, "run_times": ["melt and quench of 2 cells with the learned potential PET-MAD, 64 runs (168 atoms): 2,572 to 6,268 s each on 4 vCPUs (AMD EPYC, Intel Xeon).", "r²SCAN relaxation in our DFT code, 128 runs (168 atoms): 143 to 1,090 s each on 16 vCPUs (AMD EPYC, Intel Xeon).", "HSE06 single point in our DFT code, 4 runs (168 atoms): 658 to 1,428 s each on 16 vCPUs (AMD EPYC, Intel Xeon)."]}